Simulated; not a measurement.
{"formula": "Ba2ScSb2", "space_group": "Ibam", "property": "electric field gradients and quadrupole couplings", "method": {"name": "r²SCAN+rVV10", "program": "dft", "known_error": "In our tests on 74 crystals, none a known magnet or with a U, 83 quadrupole couplings lay typically 10% from the measured ones, but small ones can be far off, and in four salts with nearly degenerate d orbitals Fe's Mössbauer splittings were mostly 1.6 to 3 times too large."}, "notes": ["The gradients are for atoms at rest. Vzz is the tensor's principal value of largest size. A coupling is the size of eQVzz/h, for the isotope's tabulated quadrupole moment Q (Stone, IAEA, INDC(NDS)-0833, 2021).", "Spin–orbit coupling is left out, which can move the gradients at and beside Sb. In our tests it moved some heavy elements' by next to nothing, and Bi's in Bi₂Se₃ by over half.", "The gradients are those of the magnetic state, whose order, uneven filling of the orbitals or slight distortion can give a site a gradient or an asymmetry that the structure's symmetry forbids. Where it makes a site's atoms differ, the largest is given. An NQR line leaves out the hyperfine field of that order, which would split it.", "The remaining notes are on the crystal's structure and ground state.", "r²SCAN+rVV10 can give a metal moments that are too large, or that the real one lacks, and can choose the wrong order."], "caution": "Some of these results are doubtful; see the notes after them.", "structure": {"cell": {"a": 7.591, "b": 14.367, "c": 6.995}, "sites": [["Ba", "8j", 0.1796, 0.355, 0], ["Sc", "4a", 0, 0, 0.25], ["Sb", "8j", 0.2176, 0.1116, 0]], "relaxed_in": "r²SCAN+rVV10", "starting_structure": "a calculated one from the Alexandria database"}, "values": {"sites": {"Ba": {"Vzz_1e21_V_per_m2": 3.01, "asymmetry": 0.87, "isotope": "137Ba", "quadrupole_coupling_size_MHz": 17.2, "highest_NQR_line_MHz": 9.61}, "Sc": {"Vzz_1e21_V_per_m2": -2.9, "asymmetry": 0.29, "isotope": "45Sc", "quadrupole_coupling_size_MHz": 15.4, "highest_NQR_line_MHz": 3.28}, "Sb": {"Vzz_1e21_V_per_m2": 7.97, "asymmetry": 0.24, "Vzz_axis": "at 86° to its shortest bond (to Sc)", "isotope": "121Sb", "quadrupole_coupling_size_MHz": 105, "highest_NQR_line_MHz": 31.0}}}, "ground_state": {"method": "r²SCAN+rVV10", "program": "dft", "energy_above_hull_meV_per_atom": 40, "magnetic_order": "antiferromagnetic"}, "notes_on_the_results": {"notes": ["By Löwdin's projections, Sb's p orbital along the axis of Vzz holds 1.34 electrons, and the two across it 1.36 each on average. These counts move charge from anions to cations, so they compare only between sites with like neighbours, and to about 0.03 electron. In our tests an imbalance of under 0.2 electron followed the gradient poorly.", "At Ba and Sc, a coarser mesh of k-points may change the gradient by up to a quarter, or by 0.04 × 10²¹ V/m² where it is small.", "Where the asymmetry is near 1, Vzz's sign and axis say little."]}, "run_times": {"this_property": ["r²SCAN+rVV10 single point with electric field gradients, 2 runs (20 atoms, spin-polarised): 62 s (144 k-points) and 82 s (252 k-points) on 16 vCPUs (AMD EPYC).", "r²SCAN+rVV10 single point (20 atoms, 128 k-points, spin-polarised): 81 s on 16 vCPUs (AMD EPYC).", "Together these used 60 vCPU-minutes."]}}